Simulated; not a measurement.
{"formula": "InSiP3", "space_group": "Pnma", "property": "point defect", "of": {"defect": "interstitial H"}, "method": {"name": "r²SCAN supercell at one k-point, searched from several starting structures in PBEsol, corrected for its size, and set against HSE06's band edges", "program": "VASP 6.6.1, with our DFT code for the band edges and the permittivity, and pydefect 0.10.1 for the correction", "known_error": "Hydrogen's levels were 0.07 eV from measured ones on average in eight semiconductors; formation energies were 0.5 eV off for Schottky and Frenkel pairs, nearly all in halides, and a like calculation of neutral oxygen vacancies was 0.8 eV off."}, "notes": ["Charges from +1 to −1 were calculated, in a supercell of 80 atoms whose images lie 12.2 Å apart. There, at one mean-value k-point, away from Γ, VASP relaxed 14 defect structures with PBEsol, and then, with r²SCAN, the best at each charge that the defect held. A relaxation stops, often at its first step in the second functional, once it is predicted to gain under 4 meV more in the first or 8 meV in the second, and that gain is counted. One that runs out of steps may have up to 50 meV left. The size correction (after Kumagai and Oba) uses a static permittivity of 19 to 27 by axis.", "H₂ is taken as no richer than at 1000 K and 1 bar, and all else is at 0 K.", "Only its likeliest places were calculated, so a lower one may have been missed. Only the nearest neighbours are listed, so longer bonds may be left out."], "caution": "The crystal's structure or ground state is in some doubt; see the notes after the results.", "values": {"host_band_gap_eV": 0.51, "stable_charges": [1, -1], "transition_levels": [{"charges": "+1/-1", "above_valence_band_eV": 0.32, "below_conduction_band_eV": 0.19}], "formation_energy_with_fermi_level_at_valence_band_top_eV": {"+1": 1.22, "-1": 1.85}, "formation_energy_with_fermi_level_in_mid_gap_eV": 1.48, "growth_for_these_energies": {"favours_the_defect": "most", "chemical_potentials_from_elements_at_0_K_eV": {"H": -0.71}, "in_equilibrium_with": ["H₂ gas at 1000 K and 1 bar"]}}, "structure": {"cell": {"a": 6.124, "b": 10.182, "c": 6.58}, "sites": [["In", "4a", 0, 0, 0], ["Si", "4c", 0.0005, 0.25, 0.4199], ["P", "4c", 0.1296, 0.25, 0.1011], ["P", "8d", 0.0968, 0.0665, 0.5927]], "relaxed_in": "r²SCAN", "starting_structure": "a calculated one from the Alexandria database"}, "ground_state": {"method": "r²SCAN", "program": "our DFT code", "energy_above_hull_meV_per_atom": 19, "magnetic_order": "none"}, "notes_on_the_results": {"notes": ["Aligned by the mean electrostatic potential, HSE06's valence-band top lies 0.19 eV below r²SCAN's, and its conduction-band bottom 0.14 eV above r²SCAN's, whose gap is 0.18 eV with the supercell's settings. Unless it is said below, a deep level stays put while those edges move, so its depth changes by that edge's shift.", "The level (+1/−1) takes more than one electron at once (negative U), and there the charge 0 lies 0.18 eV higher by a hydrogen-like estimate.", "At a charge of +1, it has 1 P at 1.43 Å. At a charge of −1, it has 1 Si at 1.56 Å.", "The remaining notes are on the crystal's structure and ground state.", "In r²SCAN, a gap as narrow as this crystal's is often half the real one, or less."]}, "run_times": {"this_property": ["Our DFT code, r²SCAN single point (20 atoms, 24 k-points): 14 s on 4 vCPUs (Intel Xeon).", "Our DFT code, HSE06 single point with band energies, 3 runs (20 atoms, 54 k-points): from 1.9 min (bands at 2 k-points) to 6.5 min (bands at 14 k-points) on 32 vCPUs (Intel Xeon), summing to 13 min.", "Our DFT code, r²SCAN single point with band energies (20 atoms, 75 k-points, bands at 4 k-points): 19 s on 4 vCPUs (Intel Xeon).", "Our DFT code, r²SCAN DFPT Γ-point phonons, permittivity and Born charges with their ground state (20 atoms, 90 k-points, 360-point k-mesh for the density and further k-points of its own for the field's response): 3.6 min on 16 vCPUs (Intel Xeon).", "pydefect, finite-size charge corrections, 14 runs: 2 to 3 s each on 4 vCPUs (AMD EPYC), summing to 30 s.", "Its runs, timed or not, include those on the perfect crystal, and any on an element, but not those behind its hull of competing phases."]}}